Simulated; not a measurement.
{"formula": "K3Pb2Cl8", "space_group": "P-1", "property": "Bader charges", "method": {"name": "r²SCAN+rVV10, with Bader's analysis of the density", "program": "our DFT code", "known_error": "In our tests on over 100 crystals, our DFT code's and VASP's mean charges of an element differed by 0.01 e in the median, and by about 0.3 e at most, in perchlorates, where our DFT code's match a calculation with all the electrons."}, "notes": ["Sites are numbered by element in the order of the structure's list, and are given only where an element's atoms differ by 0.05 e or more.", "A Bader charge is not an oxidation state: in a salt it's usually smaller, and in an alloy it also counts how the atoms share the space.", "Our own script averages the atoms' charges, and gives any maximum of the density on a bond between two like atoms of a non-metal or metalloid to those atoms.", "The values leave out spin–orbit coupling.", "The remaining notes are on the crystal's structure and ground state.", "r²SCAN+rVV10 can choose the wrong magnetic order, or give one to a crystal that really has none."], "caution": "The crystal's structure or ground state is in some doubt; see the notes after the results.", "structure": {"cell": {"a": 8.508, "b": 8.82, "c": 8.733, "alpha": 60.51, "beta": 60.46, "gamma": 62.06}, "sites": [["K", "1a", 0, 0, 0], ["K", "1d", 0.5, 0, 0], ["K", "1g", 0, 0.5, 0.5], ["Pb", "1c", 0, 0.5, 0], ["Pb", "1e", 0.5, 0.5, 0], ["Cl", "2i", 0.2159, 0.2877, 0.785], ["Cl", "2i", 0.231, 0.2845, 0.2174], ["Cl", "2i", 0.2358, 0.7115, 0.7896], ["Cl", "2i", 0.2689, 0.7325, 0.2156]], "relaxed_in": "r²SCAN+rVV10", "starting_structure": "a calculated one from the Materials Project"}, "values": {"mean_charges_e": {"K": 0.86, "Pb": 1.4, "Cl": -0.67}, "charges_of_unlike_sites_e": {"Pb1": 1.48, "Pb2": 1.32, "Cl1": -0.65, "Cl2": -0.66, "Cl3": -0.61, "Cl4": -0.77}, "mean_basin_volumes_Å3": {"K": 21.4, "Pb": 22.6, "Cl": 35.3}}, "ground_state": {"method": "r²SCAN+rVV10", "program": "our DFT code", "energy_above_hull_meV_per_atom": 107, "magnetic_order": "antiferromagnetic", "kind_of_order_is_decided_in_this_method": false}, "notes_on_the_results": {"notes": ["The basins leave out 17% of the cell, where the density is under 0.001 electrons per bohr³.", "The remaining notes are on the crystal's structure and ground state.", "The magnetic order is undecided, since the lowest states are too close to rank with confidence. The spins lie 8.5 Å or more apart and hardly couple, so they would be paramagnetic at all but the lowest temperatures.", "The gap depends on the order: in r²SCAN+rVV10 and on the same k-points, another state, with a net moment of 1.0 μB per formula unit, has a gap that is 0.14 eV narrower.", "In r²SCAN+rVV10, a gap as narrow as this crystal's is often half the real one, or less.", "By the formula's charges, its Pb has a partly filled s shell, so in the real crystal those ions may split into two valences, and have no moments. In our tests the lowest forms of BaBiO₃, SrBiO₃ and BiO₂ had two Bi sites and no moments."]}, "run_times": {"this_property": ["Our DFT code, r²SCAN+rVV10 single point with Bader charges (26 atoms, 45 k-points, spin-polarised): 96 s on 16 vCPUs (AMD EPYC)."]}}